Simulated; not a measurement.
{"series": "Exchange of hydroxide, oxide or water for L, with a charge of 0, to give Ge(IV) with 3 × L, at a net charge of −2", "what_changes": "the ligand L", "about": "These values are gathered from the members' own records, and the series may have further members that aren't given here. A pair of members is compared in the methods that have both. The methods disagree on it if two put it in opposite orders, each by more than any stated margin, and it's otherwise too close to tell if one is within that margin. Signs are counted likewise. A percentage is null where the mean size is within the margin. Agreement between methods doesn't show that they're right.", "quantities": [{"quantity": "log₁₀ K of exchange, with 12 outer waters", "methods_and_checks": ["Single points in def2-TZVPD and SMD water, with any CCSD(T) in a local approximation (DLPNO) and near its basis limit, on B3LYP-D4's structures and vibrations of the lowest forms that a learned potential proposed, at 25 °C. Any CCSD(T) has ωB97M-V's outer waters. All methods share their arrangements, which scatter by about 6 kJ/mol a solute, so small differences between members may be chance. We found too few measured constants of this sort to check it. As a rough guide, this is the check of our binding constants. Against 553 binding constants that were measured, or follow from measured constants, ωB97M-V's values with 12 outer waters were 2.5 powers of ten off on average (50% of their mean size), with a mean error of +1.8."], "members": [{"member": "fluoride, as HF", "note": "[GeF₂(OH)₄]²⁻ + HF ⇌ [GeF₃(OH)₃]²⁻ + H₂O.", "ωB97M-V": 7.0, "PBE0-D3(BJ)": 5.8, "r²SCAN-D4": 5.9, "CCSD(T)": 6.6}, {"member": "oxalate, as C₂H₂O₄", "note": "[Ge(C₂O₄)₂(OH)₂]²⁻ + C₂H₂O₄ ⇌ [Ge(C₂O₄)₃]²⁻ + 2 H₂O.", "ωB97M-V": 1.8, "PBE0-D3(BJ)": 1.6, "r²SCAN-D4": 0.2}, {"member": "peroxide, as H₂O₂", "note": "[Ge(HO₂)₂(OH)₄]²⁻ + H₂O₂ ⇌ [Ge(HO₂)₃(OH)₃]²⁻ + H₂O.", "ωB97M-V": -1.4, "PBE0-D3(BJ)": -0.9, "r²SCAN-D4": -2.0, "CCSD(T)": -1.0}], "agreement": {"margin": 0.5, "all methods": {"on_each_member's_sign": {"agree": 2, "disagree": 0, "too_close_to_tell": 1}, "on_each_pair's_order": {"agree": 3, "disagree": 0}}, "PBE0-D3(BJ) against ωB97M-V": {"on_each_member's_sign": {"agree": 3, "disagree": 0}, "on_each_pair's_order": {"agree": 3, "disagree": 0}, "mean_difference": -0.3, "mean_absolute_difference_as_percent_of_the_mean_size": 18.6, "mean_absolute_difference_in_changes_between_members_as_percent_of_their_mean_size": 20.2}, "r²SCAN-D4 against ωB97M-V": {"on_each_member's_sign": {"agree": 2, "disagree": 0, "too_close_to_tell": 1}, "on_each_pair's_order": {"agree": 3, "disagree": 0}, "mean_difference": -1.1, "mean_absolute_difference_as_percent_of_the_mean_size": 32.4, "mean_absolute_difference_in_changes_between_members_as_percent_of_their_mean_size": 11.9}, "CCSD(T) against ωB97M-V": {"on_each_member's_sign": {"agree": 2, "disagree": 0}, "on_each_pair's_order": {"agree": 1, "disagree": 0}, "mean_difference": 0.0, "mean_absolute_difference_as_percent_of_the_mean_size": 9.5, "mean_absolute_difference_in_changes_between_members_as_percent_of_their_mean_size": 9.5}}}, {"quantity": "log₁₀ K of exchange, with no outer waters", "methods_and_checks": ["Single points in def2-TZVPD and SMD water, with any CCSD(T) in a local approximation (DLPNO) and near its basis limit, on B3LYP-D4's structures and vibrations of the lowest forms that a learned potential proposed, at 25 °C. Each species' form was chosen by ωB97M-V, allowing for outer waters, and so needn't be its lowest without them, or in another method. We found too few measured constants of this sort to check it. As a rough guide, this is the check of our binding constants. Against 553 binding constants that were measured, or follow from measured constants, ωB97M-V's values with no outer waters were 9.3 powers of ten off on average (185% of their mean size), with a mean error of +9.3."], "members": [{"member": "fluoride, as HF", "note": "[GeF₂(OH)₄]²⁻ + HF ⇌ [GeF₃(OH)₃]²⁻ + H₂O.", "ωB97M-V": 10.6, "PBE0-D3(BJ)": 10.4, "r²SCAN-D4": 10.9, "LC-ωPBE-D3(BJ)": 10.9, "CCSD(T)": 10.2}, {"member": "oxalate, as C₂H₂O₄", "note": "[Ge(C₂O₄)₂(OH)₂]²⁻ + C₂H₂O₄ ⇌ [Ge(C₂O₄)₃]²⁻ + 2 H₂O.", "ωB97M-V": 8.6, "PBE0-D3(BJ)": 8.9, "r²SCAN-D4": 8.3, "LC-ωPBE-D3(BJ)": 9.5}, {"member": "peroxide, as H₂O₂", "note": "[Ge(HO₂)₂(OH)₄]²⁻ + H₂O₂ ⇌ [Ge(HO₂)₃(OH)₃]²⁻ + H₂O.", "ωB97M-V": 1.1, "PBE0-D3(BJ)": 1.0, "r²SCAN-D4": 1.8, "LC-ωPBE-D3(BJ)": 0.8, "CCSD(T)": 1.4}], "agreement": {"margin": 0.5, "all methods": {"on_each_member's_sign": {"agree": 3, "disagree": 0}, "on_each_pair's_order": {"agree": 3, "disagree": 0}}, "PBE0-D3(BJ) against ωB97M-V": {"on_each_member's_sign": {"agree": 3, "disagree": 0}, "on_each_pair's_order": {"agree": 3, "disagree": 0}, "mean_difference": 0.0, "mean_absolute_difference_as_percent_of_the_mean_size": 3.0, "mean_absolute_difference_in_changes_between_members_as_percent_of_their_mean_size": 5.3}, "r²SCAN-D4 against ωB97M-V": {"on_each_member's_sign": {"agree": 3, "disagree": 0}, "on_each_pair's_order": {"agree": 3, "disagree": 0}, "mean_difference": 0.233, "mean_absolute_difference_as_percent_of_the_mean_size": 6.4, "mean_absolute_difference_in_changes_between_members_as_percent_of_their_mean_size": 10.5}, "LC-ωPBE-D3(BJ) against ωB97M-V": {"on_each_member's_sign": {"agree": 3, "disagree": 0}, "on_each_pair's_order": {"agree": 3, "disagree": 0}, "mean_difference": 0.3, "mean_absolute_difference_as_percent_of_the_mean_size": 7.4, "mean_absolute_difference_in_changes_between_members_as_percent_of_their_mean_size": 12.6}, "CCSD(T) against ωB97M-V": {"on_each_member's_sign": {"agree": 2, "disagree": 0}, "on_each_pair's_order": {"agree": 1, "disagree": 0}, "mean_difference": -0.05, "mean_absolute_difference_as_percent_of_the_mean_size": 6.0, "mean_absolute_difference_in_changes_between_members_as_percent_of_their_mean_size": 7.4}}}, {"quantity": "the product's shortest bond from the centre to that ligand, in Å", "methods_and_checks": ["B3LYP-D4 in C-PCM water, with no outer waters. Each species' form was chosen by ωB97M-V, allowing for outer waters, and so needn't be its lowest without them, or in another method."], "members": [{"member": "fluoride, as HF", "note": "In [GeF₃(OH)₃]²⁻.", "B3LYP-D4": 1.874}, {"member": "oxalate, as C₂H₂O₄", "note": "In [Ge(C₂O₄)₃]²⁻.", "B3LYP-D4": 1.905}, {"member": "peroxide, as H₂O₂", "note": "In [Ge(HO₂)₃(OH)₃]²⁻.", "B3LYP-D4": 1.926}]}]}